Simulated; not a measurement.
{"material": "amorphous Sn₅₈Ga₃₃Ge₉ oxide", "family": "amorphous oxide semiconductors", "design": {"base": "Sn", "second": "Ge", "second_percent": 9, "third": "Ga", "third_percent": 33, "fourth": null, "fourth_percent": 0}, "nominal_atomic_percent": {"Ga": 11.64, "Ge": 3.17, "O": 64.73, "Sn": 20.46}, "method": "One cell of this glass, which learned potentials quenched from the melt and DFT then relaxed. One cell's values scatter about the glass's. Springs kept the hot anions from pairing. So fast a quench leaves more disorder than a real glass has, and the composition may really crystallise or unmix. VASP then calculated the cells in r²SCAN+rVV10 at one k-point, without spin. A cell counts as relaxed if no force is over 0.15 eV/Å. A learned potential proposes how the ions follow a strain or a field, and directions in which it slides are pinned. That can leave one cell's modulus a fifth too high. The moduli are Voigt's averages, an upper bound. Neighbours are counted within 1.32 times the cation's usual distance to its three nearest anions, and their means are over the cations. The mean bond length averages each kind of bond's median. The formation energy is from the elements' crystals and molecules, whose runs had their own cutoff and k-meshes, with no correction. The electrons' responses are plain r²SCAN's. ε∞ is from our DFT code, by perturbation theory on a 3×3×3 mesh, with the cells as VASP had relaxed them. The ions' part of κ is VASP's, with Born charges from a finite field at one k-point. The spectrum is VASP's, of independent electrons on a 3×3×3 mesh, with the empty bands raised by HSE06's shift. Tauc's line is fitted where α is 30,000 to 200,000 per cm, and no gap is given where it ends well below the cells' lowest transitions. The index is at 633 nm, from our DFT code's ε∞, with that spectrum's dispersion.", "check_against_measurements": {"summary": "Against measurements on dense films and bulk glasses of oxides and oxynitrides, this method's mean error, and its root-mean-square error in a change, were: density 1% low and 5% (45 cases); Young's modulus 18% low and 21% (29 cases); index 1% high and 3% (34 cases); dielectric constant κ 3% low and 37% (76 cases); Tauc gap 13% low and 23% (31 cases, and 1 with no value). Over amorphous materials of all sorts, they were 1% high and 2% for 50 bond lengths, and 1% high and 13% for 53 coordination numbers. No formation energy or thermal conductivity was compared. Those cases had ε∞ from VASP's finite field at one k-point, so the index and κ with our DFT code's ε∞ haven't been compared with measurements.", "properties": {"density": {"bar": "met", "least_change_taken_as_resolved": "12%"}, "Young's modulus": {"bar": "missed, with an error in a change of 21% (23% among films), against a bar of 11% and 64% for predicting no change", "least_change_taken_as_resolved": "26%"}, "refractive index": {"bar": "missed, with an error in a change of 4.1% among films, against a bar of 3.5% and 19% for predicting no change", "least_change_taken_as_resolved": "7%"}, "dielectric constant κ": {"bar": "missed, with an error in a change of 37% (45% among films), against a bar of 15% and 90% for predicting no change", "least_change_taken_as_resolved": "57%"}, "mean bond length": {"bar": "missed, with an error in a change of 2.7% among films, against a bar of 2% and 22% for predicting no change", "least_change_taken_as_resolved": "4%"}, "mean coordination number": {"bar": "missed, with an error in a change of 13% (15% among films), against a bar of 10% and 69% for predicting no change", "least_change_taken_as_resolved": "17%"}}}, "atoms_in_the_cell": {"Ga": 12, "Ge": 4, "O": 66, "Sn": 20}, "density_g_per_cm3": 5.816, "youngs_modulus_gpa": 118.426, "mean_coordination": 5.444, "mean_bond_length_angstrom": 2.002, "formation_energy_ev_per_atom": -1.794, "static_dielectric_constant": 12.588, "refractive_index": 2.007, "bulk_modulus_gpa": 93.788, "shear_modulus_gpa": 45.918, "electronic_dielectric_constant": 3.865, "hse06_gap_between_levels_at_gamma_ev": 2.775, "failures": [], "structure_from_the_learned_potential": {"cubic_cell_side_angstrom": 10.937, "positions_angstrom": {"Ga": [[5.358, 10.915, 4.265], [10.574, 10.635, 4.508], [2.534, 6.49, 4.602], [3.862, 6.603, 7.772], [8.611, 5.186, 4.696], [10.907, 5.595, 2.239], [6.575, 6.401, 6.155], [1.512, 8.098, 6.759], [9.281, 7.719, 7.463], [10.918, 3.435, 10.549], [8.845, 0.635, 10.433], [4.606, 8.913, 6.27]], "Ge": [[6.621, 8.746, 8.252], [9.249, 7.886, 4.13], [2.594, 10.126, 0.541], [1.052, 8.359, 2.446]], "O": [[3.068, 3.581, 2.565], [0.322, 7.162, 1.293], [5.224, 3.287, 8.228], [1.854, 10.772, 9.954], [0.941, 6.491, 5.91], [2.498, 8.291, 10.748], [2.919, 4.729, 5.314], [7.173, 0.775, 9.62], [10.329, 6.484, 8.448], [5.62, 6.874, 1.529], [4.598, 0.826, 9.732], [10.38, 4.098, 1.343], [2.201, 9.783, 7.425], [9.61, 6.159, 3.452], [0.226, 3.659, 6.175], [4.365, 9.546, 0.718], [7.952, 10.375, 0.749], [4.828, 8.236, 7.959], [2.416, 7.865, 3.32], [3.233, 7.602, 6.056], [9.946, 0.595, 6.072], [8.011, 4.971, 6.483], [8.98, 7.12, 5.674], [5.061, 5.511, 6.832], [1.038, 5.281, 10.277], [6.011, 9.748, 2.993], [7.48, 3.598, 9.456], [4.335, 6.115, 9.539], [1.339, 5.344, 3.411], [3.263, 5.887, 0.871], [2.923, 0.832, 1.155], [8.042, 8.245, 2.85], [9.919, 0.616, 8.917], [6.946, 5.96, 4.305], [8.398, 9.398, 7.983], [10.533, 3.638, 8.725], [1.981, 6.996, 8.316], [7.327, 7.18, 7.752], [4.408, 3.453, 0.031], [6.198, 10.144, 7.15], [4.059, 10.373, 5.355], [0.349, 2.313, 3.526], [3.603, 1.585, 7.412], [1.127, 1.168, 7.721], [10.743, 8.684, 3.667], [1.385, 10.532, 4.758], [4.953, 1.56, 3.521], [1.245, 9.848, 1.617], [8.775, 9.682, 4.796], [7.009, 0.665, 4.847], [9.871, 0.243, 2.879], [6.21, 8.738, 10.021], [8.569, 3.496, 3.95], [8.215, 1.977, 7.138], [10.706, 8.916, 9.892], [2.648, 4.436, 8.038], [10.763, 8.891, 7.024], [5.771, 3.758, 2.415], [2.836, 2.235, 5.197], [7.774, 1.585, 2.517], [5.881, 1.437, 0.878], [6.005, 8.111, 5.34], [9.869, 1.911, 0.374], [1.858, 2.866, 10.282], [5.903, 3.185, 5.695], [4.401, 6.399, 3.842]], "Sn": [[6.098, 7.607, 3.377], [4.391, 5.173, 2.331], [10.277, 2.16, 7.361], [4.004, 3.527, 6.545], [8.002, 10.43, 2.809], [8.023, 10.867, 6.499], [0.691, 5.178, 7.501], [7.068, 3.587, 7.475], [1.669, 3.536, 4.23], [5.94, 2.458, 9.984], [9.683, 2.326, 2.406], [4.404, 7.55, 0.034], [2.762, 1.428, 9.207], [0.773, 7.262, 10.065], [2.978, 4.65, 10.147], [6.691, 2.655, 3.889], [5.997, 10.567, 10.883], [0.413, 10.193, 8.509], [4.215, 2.154, 1.755], [2.438, 0.476, 6.119]]}}, "structure_relaxed_by_dft": {"cubic_cell_side_angstrom": 10.917, "positions_angstrom": {"Ga": [[5.343, 10.893, 4.24], [10.559, 10.596, 4.498], [2.536, 6.484, 4.588], [3.854, 6.6, 7.751], [8.623, 5.159, 4.701], [10.882, 5.589, 2.221], [6.578, 6.381, 6.146], [1.511, 8.098, 6.732], [9.256, 7.706, 7.462], [10.896, 3.419, 10.531], [8.83, 0.612, 10.403], [4.612, 8.918, 6.271]], "Ge": [[6.606, 8.736, 8.253], [9.233, 7.861, 4.13], [2.573, 10.119, 0.539], [1.055, 8.349, 2.444]], "O": [[3.064, 3.585, 2.568], [0.305, 7.163, 1.28], [5.201, 3.3, 8.243], [1.835, 10.776, 9.932], [0.932, 6.489, 5.884], [2.488, 8.284, 10.709], [2.91, 4.724, 5.32], [7.147, 0.752, 9.593], [10.305, 6.466, 8.44], [5.616, 6.857, 1.516], [4.574, 0.819, 9.731], [10.352, 4.079, 1.341], [2.209, 9.775, 7.417], [9.599, 6.146, 3.445], [0.198, 3.671, 6.135], [4.343, 9.527, 0.737], [7.935, 10.337, 0.746], [4.811, 8.233, 7.971], [2.441, 7.862, 3.293], [3.239, 7.594, 6.045], [9.928, 0.606, 6.043], [8.009, 4.951, 6.493], [8.972, 7.086, 5.678], [5.053, 5.5, 6.816], [1.031, 5.271, 10.28], [5.999, 9.722, 2.968], [7.478, 3.574, 9.459], [4.327, 6.1, 9.523], [1.342, 5.345, 3.395], [3.246, 5.888, 0.876], [2.906, 0.831, 1.182], [8.031, 8.219, 2.84], [9.901, 0.625, 8.879], [6.946, 5.931, 4.294], [8.379, 9.395, 7.98], [10.522, 3.632, 8.698], [1.967, 6.979, 8.297], [7.314, 7.167, 7.752], [4.403, 3.457, 0.042], [6.176, 10.13, 7.132], [4.04, 10.357, 5.332], [0.353, 2.302, 3.517], [3.633, 1.575, 7.385], [1.134, 1.196, 7.686], [10.736, 8.659, 3.682], [1.393, 10.485, 4.757], [4.941, 1.568, 3.515], [1.212, 9.839, 1.605], [8.749, 9.651, 4.799], [6.997, 0.667, 4.83], [9.856, 0.231, 2.866], [6.197, 8.711, 10.023], [8.574, 3.463, 3.961], [8.191, 1.976, 7.125], [10.674, 8.905, 9.858], [2.628, 4.406, 8.023], [10.736, 8.888, 7.004], [5.786, 3.762, 2.406], [2.822, 2.235, 5.185], [7.758, 1.58, 2.496], [5.867, 1.427, 0.89], [6.008, 8.098, 5.329], [9.865, 1.885, 0.368], [1.859, 2.859, 10.27], [5.89, 3.174, 5.693], [4.403, 6.381, 3.837]], "Sn": [[6.095, 7.58, 3.369], [4.395, 5.163, 2.316], [10.253, 2.167, 7.327], [4.001, 3.523, 6.535], [7.987, 10.402, 2.801], [8.005, 10.851, 6.482], [0.691, 5.176, 7.473], [7.046, 3.579, 7.481], [1.665, 3.538, 4.218], [5.929, 2.444, 9.978], [9.669, 2.308, 2.398], [4.393, 7.541, 0.033], [2.757, 1.438, 9.167], [0.763, 7.253, 10.049], [2.971, 4.648, 10.131], [6.685, 2.654, 3.883], [5.975, 10.54, 10.88], [0.416, 10.184, 8.486], [4.198, 2.154, 1.754], [2.442, 0.48, 6.099]]}}, "run_times": ["r²SCAN response to a field in our DFT code, 4 runs (102 atoms): 28 to 37 s each on one H100."]}